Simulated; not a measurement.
{"formula": "NaCe3GeS7", "space_group": "P6_3", "property": "orbital make-up of the electronic states", "method": {"name": "r²SCAN, with Löwdin's projections of the states", "program": "our DFT code", "known_error": "In our tests on 61 crystals, our DFT code and VASP agreed within 0.05 eV on a centre and 1 point on a share nine times in ten, but another choice of orbitals often changes a share by 10 to 60% of itself, and typically moves a centre by 0.1 eV, or by 0.3 for an early metal's d and 0.7 for a metal's p."}, "notes": ["Our DFT code projects the states on free atoms' orbitals, made orthogonal by Löwdin's method, and our own script averages over energy, so counts and shares are approximate.", "A shell's centre is the mean energy of the middle 80% of its filled states, over all its element's atoms, and its marks are the means around their 10% and 90% points. Its count includes its share of the bonds, so a formally empty shell has one too.", "Energies are from the valence-band top, and states are counted down to −12 eV, or −17 for Ce 5d, Ge 4s, Ge 4p and S 3p. A shell may have gaps between its marks, so its centre is a mean and needn't be a level. Weight in a distant band can pull a mark far out, and the centre too.", "The shares of the highest filled and the lowest empty state are means over any states that are degenerate with them. Those within 0.3 eV can differ, since a flatter band nearby can outweigh that state.", "The rest of the states lies in shells that aren't named, such as most elements' outer s, or in no orbital, as between the atoms. Most metals' empty p shells aren't projected on, so their neighbours' counts and shares take in part of that weight.", "The d shell of Ce is wide enough to take in part of the neighbours' states, so its weight in the filled states can be too high.", "These states are calculated without spin–orbit coupling, which would split Ce 4f.", "The remaining notes are on the crystal's structure and ground state.", "r²SCAN leaves the 4f electron of trivalent Ce at the Fermi level, which can make an insulator a metal. A partly filled 4f shell has several states in r²SCAN, and a calculation can end in one that is up to 0.1 eV per atom above the lowest.", "r²SCAN can choose the wrong magnetic order, or give one to a crystal that really has none."], "caution": "The crystal's structure or ground state is in some doubt; see the notes after the results.", "structure": {"cell": {"a": 10.347, "c": 5.877}, "sites": [["Na", "2a", 0, 0, 0], ["Ce", "6c", 0.1278, 0.3603, 0.2699], ["Ge", "2b", "1/3", "2/3", 0.8541], ["S", "2b", "1/3", "2/3", 0.4815], ["S", "6c", 0.0907, 0.2562, 0.748], ["S", "6c", 0.1081, 0.587, 0.0053]], "relaxed_in": "r²SCAN", "starting_structure": "a calculated one from the Materials Project"}, "values": {"filled_shells": {"Ce 5d": {"electrons_per_atom": 1.7, "centre_eV": null, "lower_mark_eV": null, "upper_mark_eV": -2.1}, "Ce 4f": {"electrons_per_atom": 1.2, "centre_eV": -0.25, "lower_mark_eV": -2.3, "upper_mark_eV": 0.0}, "Ge 4s": {"electrons_per_atom": 1.2, "centre_eV": -10.92, "lower_mark_eV": -14.9, "upper_mark_eV": -7.4}, "Ge 4p": {"electrons_per_atom": 2.1, "centre_eV": null, "lower_mark_eV": null, "upper_mark_eV": -3.8}, "S 3p": {"electrons_per_atom": 4.7, "centre_eV": -3.03, "lower_mark_eV": -5.0, "upper_mark_eV": -1.7}}, "shares_within_0.3_eV_of_the_valence_band_top_percent": {"Ce 4f": 98, "S 3p": 1, "Ce 5d": 1}, "shares_within_0.3_eV_of_the_conduction_band_bottom_percent": {"Ce 4f": 94, "Ce 5d": 3, "S 3p": 2, "the rest": 1}, "shares_of_the_highest_filled_state_percent": {"Ce 4f": 97, "S 3p": 2}, "shares_of_the_lowest_empty_state_percent": {"Ce 4f": 81, "Ge 4s": 5, "S 3p": 5, "Ce 5d": 5, "Ge 4p": 1, "the rest": 3}, "other_spins_edge_below_the_valence_band_top_eV": 1.18, "other_spins_edge_above_the_conduction_band_bottom_eV": 0.39, "top_and_bottom_have_opposite_spins": false}, "ground_state": {"method": "r²SCAN", "program": "our DFT code", "energy_above_hull_meV_per_atom": 2, "magnetic_order": "ferromagnetic", "kind_of_order_is_decided_in_this_method": false}, "notes_on_the_results": {"notes": ["Part of Ce 5d lies far down, among the s bands, which pull its lower mark down to −12.4 eV, and can pull its centre too, which comes out at −4.27 eV, so neither is given as a value.", "Part of Ge 4p lies far down, among the s bands, which pull its lower mark down to −13.3 eV, and can pull its centre too, which comes out at −7.34 eV, so neither is given as a value.", "The remaining notes are on the crystal's structure and ground state.", "The magnetic order is undecided, since the lowest states are too close to rank with confidence.", "Beside the open 4f shell of trivalent Ce, the gap in r²SCAN usually opens at the 4f levels, and one of this size was typically a third of HSE06's in our tests."]}, "run_times": {"this_property": ["Our DFT code, r²SCAN single point with density of states (24 atoms, 80 k-points, 490-point k-mesh for the density of states, spin-polarised): 12 min on 16 vCPUs (AMD EPYC)."]}}